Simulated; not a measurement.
{"formula": "C24H20I2N4O10", "space_group": "P-1", "property": "spin–orbit splittings at the band edges", "method": {"name": "r²SCAN with spin–orbit coupling", "program": "dft", "known_error": "In our tests on 11 semiconductors with no atom heavier than tellurium, r²SCAN's split-off energies were typically 5% under the measured ones (in Carrier and Wei, arXiv:cond-mat/0403409), while its gaps are usually too narrow, and its spin splittings have had only one test against measurement (Sakano et al., arXiv:1205.3005)."}, "notes": ["The bands, and so the gap, were made self-consistent with spin–orbit coupling, with no atom moved.", "The crystal has an inversion, which with time reversal keeps every level twofold, so no band's spins are split.", "Coordinates of k are in the reciprocal axes of the conventional cell."], "caution": "The crystal's structure or ground state is in some doubt; see the notes after the results.", "structure": {"cell": {"a": 6.349, "b": 7.374, "c": 13.648, "alpha": 98.3, "beta": 100.55, "gamma": 92.41}, "sites": [["C", "2i", 0.0151, 0.4109, 0.4889], ["C", "2i", 0.0276, 0.7247, 0.2822], ["C", "2i", 0.0327, 0.5991, 0.7663], ["C", "2i", 0.0646, 0.3205, 0.9915], ["C", "2i", 0.1135, 0.4269, 0.7587], ["C", "2i", 0.1499, 0.6458, 0.0385], ["C", "2i", 0.1704, 0.7248, 0.5496], ["C", "2i", 0.1841, 0.3756, 0.2642], ["C", "2i", 0.2154, 0.4674, 0.0305], ["C", "2i", 0.2453, 0.7031, 0.3155], ["C", "2i", 0.3227, 0.5283, 0.3059], ["C", "2i", 0.4005, 0.8636, 0.3605], ["H", "2i", 0.0341, 0.1406, 0.716], ["H", "2i", 0.1157, 0.1816, 0.9848], ["H", "2i", 0.1756, 0.3627, 0.4992], ["H", "2i", 0.1646, 0.0315, 0.3948], ["H", "2i", 0.2454, 0.9887, 0.6008], ["H", "2i", 0.2412, 0.2392, 0.2544], ["H", "2i", 0.2819, 0.4108, 0.7849], ["H", "2i", 0.3818, 0.4404, 0.0547], ["H", "2i", 0.4276, 0.1327, 0.4204], ["H", "2i", 0.491, 0.5127, 0.3323], ["O", "2i", 0.1063, 0.9101, 0.8223], ["O", "2i", 0.1147, 0.8912, 0.5801], ["O", "2i", 0.3566, 0.6861, 0.552], ["O", "2i", 0.3746, 0.7381, 0.8231], ["O", "2i", 0.4021, 0.1519, 0.6334], ["N", "2i", 0.181, 0.7602, 0.8071], ["N", "2i", 0.3225, 0.0199, 0.394], ["I", "2i", 0.3771, 0.8681, 0.0947]], "relaxed_in": "r²SCAN+rVV10", "starting_structure": "a measured one from the Crystallography Open Database"}, "values": {"r²SCAN_gap_without_the_coupling_eV": 1.48, "r²SCAN_gap_with_the_coupling_eV": 1.44, "valence_top_at": "zone-boundary point k = (0.5, 0, 0)", "conduction_bottom_at": "near k = (0.29, 0.37, 0.04)", "valence_spin_splitting_meV": 0, "valence_spin_splitting_coefficient_α_eV_Å": 0, "conduction_spin_splitting_meV": 0, "conduction_spin_splitting_coefficient_α_eV_Å": 0}, "ground_state": {"method": "r²SCAN+rVV10", "program": "dft", "energy_above_hull_meV_per_atom": 327, "magnetic_order": "none"}, "notes_on_the_results": {"notes": ["Without the coupling, neither edge is a threefold level that lies clear of the other bands, so no split-off energy is given.", "The remaining notes are on the crystal's structure and ground state.", "Its volume ends 6% smaller than in the measured structure from which it began. The calculation leaves out thermal and zero-point expansion.", "In our tests on crystals of molecules, so narrow a gap in r²SCAN+rVV10 was typically 25 to 40% narrower than HSE06's, which may itself be too narrow."]}, "run_times": {"this_property": ["r²SCAN single point, 2 runs (60 atoms): 7 s (18 k-points) and 26 s (72 k-points) on 16 vCPUs.", "r²SCAN single point with band energies, 3 runs (60 atoms, 18 k-points): from 26 s (bands at 30 k-points) to 43 s (bands at 61 k-points) on 16 vCPUs (Intel Xeon), summing to 1.7 min.", "r²SCAN+SOC single point with band energies (60 atoms, 18 k-points, with a search for the band edges over many further k-points): 39 s on 16 vCPUs (Intel Xeon).", "Together these used 47 vCPU-minutes."]}}